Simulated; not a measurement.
{"formula": "Sr2InGa7", "space_group": "P-4m2", "property": "optical response and colour of a metal", "method": {"name": "r²SCAN", "program": "dft", "known_error": "In our tests on 21 metals, its reflectance near 633 nm missed the measured one by 4 percentage points in the median, but by 19 to 28 in copper, TiN and AuAl₂, and in an earlier test by 38 in VN."}, "notes": ["The spectrum is that of independent particles, without local fields or spin–orbit coupling. The free electrons' damping isn't calculated, but taken as 0.1 eV. The transitions between bands are smeared by 0.1 eV, and their lifetimes, which would smooth peaks and dips, are left out.", "A reflectance is a flat surface's at normal incidence, and the colour is that of its mirror reflection in daylight. They and ε are means over polarisations. The film is free-standing and has that mean ε, and the sunlight is AM1.5G. The sphere is far smaller than the wavelength, and a value for a range is a mean over photon energy.", "The lowest plasmon is taken as the first energy at which ε₁ rises through zero with an ε₂ under 2, or under 5 if that zero is sharp. The strongest peak of energy loss can lie far higher. Over 8 eV ε₁ often grazes zero, so the plasmon can be many eV wide, and another zero could have counted. Its energy hasn't been tested against measurement."], "values": {"unscreened_plasma_energy_of_free_electrons_eV": 4.3, "least_unscreened_plasma_energy_over_polarisations_eV": 2.47, "polarisation_of_plasmon_and_onset": "across c", "lowest_plasmon_eV": 12.61, "interband_onset_eV": null, "reflectance_percent": {"450 nm": 64, "550 nm": 58, "633 nm": 58, "650 nm": 59}, "permittivity_at_633_nm": {"ε1": 1.5, "ε2": 28}, "interband_ε2": {"0.5 eV": 54, "0.75 eV": 30, "1 eV": 17, "1.25 eV": 18, "1.5 eV": 25, "2 eV": 27, "3 eV": 20, "5 eV": 4.8}, "colour_CIELAB": {"L*": 81, "a*": 2, "b*": -4, "C*": 4}, "sunlight_absorbed_by_an_opaque_piece_percent": 38, "daylight_through_a_10_nm_film_percent": 16, "width_of_hyperbolic_range_eV": 0.21, "absorption_of_a_small_sphere_in_water_um2_per_um3": {"400 to 700 nm": 10, "700 to 1350 nm": 4.6}, "mean_interband_ε2_from_800_to_2500_nm": 26}, "structure": {"cell": {"a": 4.496, "c": 10.843}, "sites": [["Sr", "2g", 0, 0.5, 0.258], ["In", "1a", 0, 0, 0], ["Ga", "1b", 0.5, 0.5, 0], ["Ga", "1c", 0.5, 0.5, 0.5], ["Ga", "1d", 0, 0, 0.5], ["Ga", "2g", 0, 0.5, 0.6275], ["Ga", "2g", 0, 0.5, 0.8582]], "relaxed_in": "r²SCAN", "starting_structure": "a calculated one from the Alexandria database"}, "ground_state": {"method": "r²SCAN", "program": "dft", "energy_above_hull_meV_per_atom": 12, "magnetic_order": "none"}, "notes_on_the_results": {"notes": ["The free electrons' plasma energy is 4.30 eV (5.0 across c and 2.5 along c). The plasmon is given for light polarised across c, where the crystal conducts best. That polarisation's ε₁ first rises through zero at 1.49 eV, but with an ε₂ of 20 that is too damped to count as a plasmon. The lowest zero that is sharp, or has little loss, is the plasmon at 12.61 eV.", "Up to 8 eV, the mean ε₂ of the transitions between bands has a local peak of 30 at 1.8 eV. For light polarised across c, the ε₂ of the transitions between bands is already over 1 at 0.3 eV, the lowest energy that is looked at, so no onset is given. A clear window, in which it stays under 1 just above the plasmon, is looked for only where the plasmon lies under 5 eV.", "At 633 nm, by axis, ε is −1.1 + 25i across c and 6.7 + 34i along c.", "The absorption of a small sphere of it in water has no strong, clear peak between 0.5 and 5 eV, but rises to 79 μm² per μm³ by 5 eV. The sphere's plasmon needs ε₁ near −3.5 and a small ε₂.", "From 0.88 eV to 1.09 eV the crystal is hyperbolic: ε₁ is negative for one polarisation and positive for another, and in both larger in size than ε₂. The loss matters least at 0.95 eV, where ε is −34 + 24i across c and 18 + 13i along c. Its lower end is set by the positive ε₁, and just beyond it ε is 14 + 14i along c. Its upper end is set by the negative ε₁, and just beyond it ε is −20 + 20i across c."]}, "run_times": {"this_property": ["r²SCAN single point with independent-particle optics (10 atoms, 294 k-points, 147-point k-mesh for the optics, 136 bands, k·p interpolation between the k-points): 1.8 min on 4 vCPUs (AMD EPYC)."]}}